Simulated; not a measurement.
{"formula": "Li2MgGeSe4", "space_group": "Pmn2_1", "property": "refractive index and optical absorption", "method": {"name": "r²SCAN by independent particles, moved to HSE06's gap, without excitons, local fields, phonons or spin–orbit coupling", "program": "dft", "known_error": "In our tests on 54 crystals with direct gaps over 1.2 eV, it missed the refractive index measured below the gap by 3% on average, while Abbe numbers were about a quarter too high, and absorption near the edge was often only half the measured."}, "notes": ["The onsets share the error of HSE06's gap. In our tests on 150 semiconductors to which it gave 1 to 4 eV, HSE06 missed the measured gap by 0.3 eV on average, and was up to about 1 eV too narrow in ionic ones.", "The remaining notes are on the crystal's structure and ground state.", "The gap in r²SCAN is typically 20 to 30% too narrow, by our tests."], "caution": "Some of these results are doubtful; see the notes after them.", "values": {"refractive_index_at_long_wavelengths": 2.22, "electronic_permittivity": 4.92, "refractive_index_at_589_nm": 2.34, "refractive_index_at_589_nm_by_polarisation": {"along a": 2.34, "along b": 2.34, "along c": 2.35}, "birefringence_at_long_wavelengths": 0.017, "birefringence_at_589_nm": 0.016, "abbe_number": 12, "onset_of_direct_absorption_at_1_per_μm_eV": 2.95, "onset_above_band_gap_eV": 0.12, "onset_of_direct_absorption_at_10_per_μm_eV": 3.52, "direct_absorption_at_589_nm_per_μm": 0, "efficiency_of_an_ideal_solar_cell_0.5_μm_thick_by_direct_absorption_percent": 5.4}, "structure": {"cell": {"a": 8.07, "b": 7.213, "c": 6.671}, "sites": [["Li", "4b", 0.245, 0.1714, 0], ["Mg", "2a", 0, 0.3525, 0.4944], ["Ge", "2a", 0, 0.6704, 1.0006], ["Se", "2a", 0, 0.3623, 0.8836], ["Se", "2a", 0, 0.6829, 0.3545], ["Se", "4b", 0.2364, 0.8317, 0.8824]], "relaxed_in": "r²SCAN", "starting_structure": "a calculated one from the Alexandria database"}, "ground_state": {"method": "r²SCAN", "program": "dft", "energy_above_hull_meV_per_atom": 0, "magnetic_order": "none"}, "notes_on_the_results": {"notes": ["Every transition is moved up by 0.52 eV, which makes the least direct gap 2.84 eV, as in HSE06. That is also its band gap, to within 0.02 eV.", "The transition across r²SCAN's least direct gap, at Γ, is allowed: its Kane energy 2|p|²/m is 1.18 eV, as a mean over polarisations (3.5 along a, 0.00 along b and 0.00 along c).", "Some polarisation reaches 1 per μm at 2.86 eV, and at 3.11 eV all of them do, a spread of 0.25 eV. By axis, it is first reached at 2.86 eV along a, 3.11 eV along b and 3.01 eV along c.", "Up to 10 eV, the mean ε₂, smoothed by 0.1 eV, has peaks of 3.4 at 4.1 eV, 9.3 at 6.1 eV and 7.4 at 8.1 eV.", "Sunlight (AM1.5G) offers 2.9 mA/cm² above the band gap of 2.83 eV, of which a film 500 nm thick on a mirror, with no reflection at its front, absorbs 2.3. With only the radiative loss of a perfect absorber with that gap, a film's efficiency would be 5.4%.", "Spin–orbit coupling, which is left out, narrows the band gap by 0.07 eV, and may move the onsets by as much."]}, "run_times": {"this_property": ["HSE06 single point with band energies (16 atoms, 36 k-points, bands at 7 k-points): 58 s on 16 vCPUs (Intel Xeon).", "r²SCAN single point with independent-particle optics (16 atoms, 48 k-points, 24-point k-mesh for the optics, 166 bands, k·p interpolation between the k-points): 3.0 min on 4 vCPUs (Intel Xeon).", "r²SCAN single point with independent-particle optics (16 atoms, 48 k-points, 1 k-point for the optics, 28 empty bands): 37 s on 4 vCPUs (Intel Xeon).", "Together these used 30 vCPU-minutes."]}}